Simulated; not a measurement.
{"formula": "Cu2RhS4", "space_group": "Imma", "property": "relaxed structure and formation energy", "method": {"name": "r²SCAN", "program": "dft", "known_error": "On compounds other than oxides and halides in our tests, it missed measured formation enthalpies by 0.06 eV per atom and volumes by 1.6% on average. Its competing phases and elements may have used any of our builds. Put on one zero, their energies agreed within 0.13 meV per atom in nine of ten, but about one magnetic run in fifty ended in another state."}, "notes": ["A learned potential took the relaxation's first steps, and DFT finished it. No distortion of lower symmetry was looked for, except any that an order of spins or orbitals brings, so the crystal may be unstable against one.", "The hull is built from a list of measured and predicted phases of these elements, in the same method. Most of those were relaxed by a learned potential and then loosely by DFT, which in a few left the potential's cell as it was.", "In our tests the cohesive energies of 22 transition metals missed by 0.4 eV per atom on average, and a compound carries its elements' errors in proportion.", "The states at the Fermi level are averaged over about 0.1 eV.", "A label such as Cu1 counts that element's sites, in the structure's order.", "The formation energy is relative to fcc Cu, fcc Rh and orthorhombic S₈.", "Our list of phases has no other structure of this formula, so none was compared."], "values": {"formation_energy_eV_per_atom": -0.346, "energy_above_hull_meV_per_atom": 74, "cohesive_energy_eV_per_atom": 3.92, "band_gap_eV": 0.0, "states_at_fermi_level_per_eV_per_atom": 0.81, "unenhanced_sommerfeld_coefficient_mJ_per_K2_per_mol_of_atoms": 1.92, "density_g_per_cm3": 5.09, "volume_Å3_per_atom": 16.68, "magnetic_order": "none", "dimensions_of_bonding": 3, "is_polar": false, "nearest_neighbours_Å": {"Cu–S": 2.26, "Rh–S": 2.35}, "neighbours": {"Cu1": "6 S (4 at 2.35 and 2 at 2.41 Å) [CuS₆ octahedron, angles 86 to 94°]", "Cu2": "4 S (2 at 2.26 and 2 at 2.27 Å) [CuS₄ tetrahedron]", "Rh": "6 S (4 at 2.35 and 2 at 2.36 Å) [RhS₆ octahedron, angles 85 to 95°]", "S1": "3 Cu (1 at 2.26 and 2 at 2.35 Å) and 1 Rh at 2.36 Å", "S2": "2 Cu at 2.27 and 2.41 Å and 2 Rh at 2.35 Å"}, "shortest_distances_of_other_pairs_Å": {"Cu–Cu": 3.44, "Cu–Rh": 3.46, "Rh–Rh": 3.47}, "lowest_mixture_of_other_formulas": [{"formula": "CuS", "space_group": "R-3m", "share_of_atoms": 0.49, "formation_energy_eV_per_atom": -0.293, "structure_is_from": "our own calculations"}, {"formula": "CuRh2S4", "space_group": "Fd-3m", "share_of_atoms": 0.286, "formation_energy_eV_per_atom": -0.576, "structure_is_from": "the Materials Project"}, {"formula": "Rh3S8", "space_group": "P2_1/c", "share_of_atoms": 0.225, "formation_energy_eV_per_atom": -0.496, "structure_is_by_analogy": true}], "energy_above_that_mixture_meV_per_atom": 74}, "structure": {"cell": {"a": 6.879, "b": 6.945, "c": 9.778}, "sites": [["Cu", "4c", 0.25, 0.25, 0.25], ["Cu", "4e", 0, 0.25, 0.6304], ["Rh", "4a", 0, 0, 0], ["S", "8h", 0, 0.0202, 0.2412], ["S", "8i", 0.2309, 0.25, 0.0041]], "relaxed_in": "r²SCAN", "before_relaxation": {"source": "a calculated one from the Alexandria database", "space_group": "Imma", "cell": {"a": 6.886, "b": 7.03, "c": 9.879}, "sites": [["Cu", "4c", 0.25, 0.25, 0.25], ["Cu", "4e", 0, 0.25, 0.632], ["Rh", "4a", 0, 0, 0], ["S", "8h", 0, 0.0202, 0.2399], ["S", "8i", 0.2307, 0.25, 0.0045]]}}, "notes_on_the_results": {"notes": ["Through its 6 S, Cu1 shares edges with 2 Cu and 4 Rh, and corners with 6 Cu (Cu–S–Cu 122 to 123°). Through its 4 S, Cu2 shares corners with 6 Cu (Cu–S–Cu 122 to 123°) and 6 Rh. Through its 6 S, Rh shares edges with 4 Cu and 2 Rh, and corners with 6 Cu.", "The CuS in the mixture lies 8 meV per atom below a measured form, which is in space group P6_3/mmc (COD 9009723).", "No lower state came from starting with parallel or opposed spins."]}, "run_times": {"relaxation_and_ground_state": ["The learned potential PET-MAD, first guess at the structure, which DFT may not use (14 atoms): 14 s on 4 vCPUs (AMD EPYC).", "r²SCAN single point, 9 runs (14 atoms): from 13 s (5×5×5 k-mesh, light settings) to 33 s (5×5×5 k-mesh, spin-polarised, light settings) on 4 vCPUs (Intel Xeon), summing to 3.4 min.", "r²SCAN single point, 11 runs: from 10 s (14 atoms, 5×5×5 k-mesh, spin-polarised, light settings) to 51 s (28 atoms, 96 k-points, spin-polarised, light settings) on 16 vCPUs, summing to 5.8 min.", "r²SCAN relaxation (14 atoms, 192 k-points, 5 steps): 14 s on 16 vCPUs (Intel Xeon).", "r²SCAN single point with band energies (14 atoms, 192 k-points, bands at 176 k-points): 22 s on 16 vCPUs (Intel Xeon).", "Together these used 1.9 vCPU-hours."]}}